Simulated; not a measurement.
{"formula": "Ba4CaSb3O12", "space_group": "Im-3m", "property": "optical response and colour of a metal", "method": {"name": "r²SCAN", "program": "dft", "known_error": "In our tests on 21 metals, its reflectance near 633 nm missed the measured one by 4 percentage points in the median, but by 19 to 28 in copper, TiN and AuAl₂, and in an earlier test by 38 in VN."}, "notes": ["The spectrum is that of independent particles, without local fields or spin–orbit coupling. The free electrons' damping isn't calculated, but taken as 0.1 eV. The transitions between bands are smeared by 0.1 eV, and their lifetimes, which would smooth peaks and dips, are left out.", "A reflectance is a flat surface's at normal incidence, and the colour is that of its mirror reflection in daylight. They and ε are means over polarisations. The film is free-standing and has that mean ε, and the sunlight is AM1.5G. The sphere is far smaller than the wavelength, and a value for a range is a mean over photon energy.", "The lowest plasmon is taken as the first energy at which ε₁ rises through zero with an ε₂ under 2, or under 5 if that zero is sharp. The strongest peak of energy loss can lie far higher."], "caution": "The crystal's structure or ground state is in some doubt; see the notes after the results.", "structure": {"cell": {"a": 8.396}, "sites": [["Ba", "8c", 0.25, 0.25, 0.25], ["Ca", "2a", 0, 0, 0], ["Sb", "6b", 0, 0.5, 0.5], ["O", "12d", 0.25, 0, 0.5], ["O", "12e", 0.2679, 0, 0]], "relaxed_in": "r²SCAN", "starting_structure": "a calculated one from the Alexandria database"}, "values": {"unscreened_plasma_energy_of_free_electrons_eV": 2.09, "lowest_plasmon_eV": 1.01, "interband_onset_eV": 4.09, "width_of_clear_window_above_plasmon_eV": 3.07, "reflectance_percent": {"450 nm": 11, "550 nm": 9, "633 nm": 8, "650 nm": 8}, "permittivity_at_633_nm": {"ε1": 3.3, "ε2": 0.13}, "interband_ε2": {"0.5 eV": 0.04, "0.75 eV": 0.08, "1 eV": 0.02, "1.25 eV": 0.02, "1.5 eV": 0.02, "2 eV": 0.08, "3 eV": 0.0, "5 eV": 1.6}, "colour_CIELAB": {"L*": 37, "a*": -1, "b*": -5, "C*": 5}, "sunlight_absorbed_by_an_opaque_piece_percent": 83, "daylight_through_a_10_nm_film_percent": 97, "absorption_of_a_small_sphere_in_water_um2_per_um3": {"400 to 700 nm": 0.41, "700 to 1350 nm": 1.7}, "mean_interband_ε2_from_800_to_2500_nm": 0.04}, "ground_state": {"method": "r²SCAN", "program": "dft", "energy_above_hull_meV_per_atom": 45, "magnetic_order": "none"}, "notes_on_the_results": {"notes": ["With the transitions between bands, the lowest plasmon lies at 1.01 eV, where the mean ε₁ rises through zero and ε₂, with the free electrons' part, is 0.44.", "Up to 8 eV, the mean ε₂ of the transitions between bands has local peaks of 2.2 at 4.8 eV, 1.9 at 5.8 eV and 7.0 at 7.6 eV. It first reaches 1 at 4.09 eV. It stays under 1 from the plasmon up to 4.09 eV, which is a clear window of 3.07 eV.", "Between 0.5 and 5 eV, a small sphere of it in water absorbs with its most prominent peak at 0.75 eV, where its cross-section for each volume is 73 μm² per μm³ and ε is −3.4 + 1.1i. The sphere's plasmon needs ε₁ near −3.5 and a small ε₂.", "The remaining notes are on the crystal's structure and ground state.", "The ground state's Fermi level lies about 1.3 eV above a gap of about 2.1 eV, with 1 electron between them for every 20 atoms.", "By the formula's charges, its Sb has a partly filled s shell, so in the real crystal those ions may split into two valences and open a gap. In our tests BaBiO₃, SrBiO₃ and BiO₂ were metals with one Bi site, but had gaps in lower forms with two."]}, "run_times": {"this_property": ["r²SCAN single point with independent-particle optics (20 atoms, 6×6×6 k-mesh, 200 bands, k·p interpolation between the k-points): 2.6 min on 4 vCPUs (Intel Xeon)."]}}